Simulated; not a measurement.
{"formula": "Hf2Fe", "space_group": "Fd-3m", "property": "orbital make-up of the electronic states", "method": {"name": "r²SCAN, with Löwdin's projections of the states", "program": "our DFT code", "known_error": "In our tests on 61 crystals, our DFT code and VASP agreed within 0.05 eV on a centre and 1 point on a share nine times in ten, but another choice of orbitals often changes a share by 10 to 60% of itself, and typically moves a centre by 0.1 eV, or by 0.3 for an early metal's d and 0.7 for a metal's p."}, "notes": ["Our DFT code projects the states on free atoms' orbitals, made orthogonal by Löwdin's method, and our own script averages over energy, so counts and shares are approximate.", "A shell's centre is the mean energy of the middle 80% of its filled states, over all its element's atoms, and its marks are the means around their 10% and 90% points. Its count includes its share of the bonds, so a formally empty shell has one too.", "Energies are from the Fermi level, and states are counted down to −12 eV, or −17 for Hf 5d. A shell may have gaps between its marks, so its centre is a mean and needn't be a level. Weight in a distant band can pull a mark far out, and the centre too.", "Densities of states are of both spins, and are converged to about 5%, except beside narrow peaks and in dips. Those at the Fermi level are averaged over about 0.1 eV, so beside a steep edge they take in its tail.", "The rest of the states lies in shells that aren't named, such as most elements' outer s, or in no orbital, as between the atoms. Most metals' empty p shells aren't projected on, so their neighbours' counts and shares take in part of that weight.", "These states are calculated without spin–orbit coupling, which would split Hf 5d.", "The remaining notes are on the crystal's structure and ground state.", "r²SCAN puts the magnetic metals Cr, Fe and Co too low in energy beside many of their compounds, so one that has been made can seem unstable, most of all where that element is among its competing phases.", "r²SCAN can give a metal moments that are too large, or that the real one lacks, and can choose the wrong order."], "caution": "The crystal's structure or ground state is in some doubt; see the notes after the results.", "values": {"filled_shells": {"Hf 5d": {"electrons_per_atom": 3.1, "centre_eV": -1.92, "lower_mark_eV": -3.9, "upper_mark_eV": -0.5}, "Fe 3d": {"electrons_per_atom": 6.8, "centre_eV": -2.19, "lower_mark_eV": -3.5, "upper_mark_eV": -0.6}}, "states_at_the_fermi_level_per_eV_per_atom": 0.63, "mean_states_per_eV_per_atom_in_ranges_from_the_fermi_level": {"−1.5 to 0 eV": 1.21, "−0.3 to 0 eV": 0.76, "0 to 0.3 eV": 0.89, "0 to 1.5 eV": 1.05}, "shares_at_the_fermi_level_percent": {"Hf 5d": 55, "Fe 3d": 27, "the rest": 18}, "states_at_the_fermi_level_per_eV_per_atom_of_its_element": {"Hf 5d": 0.52, "Fe 3d": 0.52}}, "structure": {"origin_choice": 2, "cell": {"a": 12.056}, "sites": [["Hf", "16c", 0, 0, 0], ["Hf", "48f", 0.4358, 0.125, 0.125], ["Fe", "32e", 0.2132, 0.2132, 0.2132]], "relaxed_in": "r²SCAN", "starting_structure": "a measured one from the Crystallography Open Database"}, "ground_state": {"method": "r²SCAN", "program": "our DFT code", "energy_above_hull_meV_per_atom": 81, "magnetic_order": "antiferromagnetic"}, "notes_on_the_results": {"notes": ["Within 1.5 eV of the Fermi level the density of states, per eV and atom and averaged over about 0.1 eV, is highest (1.59) at −0.70 eV. Within 1.5 eV of the Fermi level it is lowest (0.63) at the Fermi level.", "The remaining notes are on the crystal's structure and ground state.", "In its magnetic order, a distortion strains the crystal by up to 0.2% and shifts atoms by up to 0.03 Å, which is averaged out in the structure that is given."]}, "run_times": {"this_property": ["Our DFT code, r²SCAN single point with density of states (48 atoms, 48 k-points, 384-point k-mesh for the density of states, spin-polarised): 34 min on 16 vCPUs (AMD EPYC)."]}}